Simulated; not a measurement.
{"formula": "CdS", "space_group": "P6_3mc", "property": "core-level shift in X-ray photoemission", "of": {"line": "Cd 3d", "reference": "cadmium, in space group 194"}, "method": {"name": "r²SCAN without spin–orbit coupling, with a core electron taken out of one atom in a supercell of 72 atoms, and the valence electrons relaxed (ΔSCF). Our own script subtracts the reference crystal's result", "program": "VASP 6.6.1, with our DFT code and pydefect 0.10.1 for a charged supercell's images", "known_error": "In our tests on 31 lines of mostly covalent crystals with a gap and no oxygen or halogen, it missed the measured shifts by 0.3 eV on average, usually too high, and by about 0.9 in diamond, AlN and ZnS, while in ionic oxides most shifts were about 1 eV too high."}, "notes": ["The hole leaves the supercell charged. The screening part includes a correction of +0.31 eV for its periodic images, with the electrons' permittivity of 5.4 that our DFT code gives in r²SCAN.", "Counted from the valence band's top, as the known error's measurements of such crystals are too, a shift tells as much of that top as of the atom's charge. Counted from the Fermi level, as most spectra are, the line would lie higher by up to that top's real distance from the conduction band. The top is r²SCAN's, whose error differs between kinds of state, so a small shift between two crystals with unlike tops may be the functional's.", "A positive shift is a higher binding energy than the reference's. The initial-state part is from the level's depth in the ground state, and the screening part is positive where the hole is screened less well than in the reference. Satellites, vibrations and surfaces are left out.", "The level's depth is from the crystal's own cell, and the screening part from two runs of the supercell with the same settings, with the hole and without. There the hole's atom is a species of its own, and the others may have softer PAW files.", "The reference was calculated at its measured structure.", "The remaining notes are on the crystal's structure and ground state.", "The gap in r²SCAN+rVV10 is typically 20 to 30% too narrow, by our tests."], "structure": {"cell": {"a": 4.145, "c": 6.733}, "sites": [["Cd", "2b", "1/3", "2/3", 0], ["S", "2b", "1/3", "2/3", 0.377]], "relaxed_in": "r²SCAN+rVV10", "starting_structure": "a measured one from the Crystallography Open Database"}, "values": {"binding_energy_from_the_valence_band_top_eV": 404.03, "binding_energy_shift_eV": -1.17, "initial_state_part_eV": -2.34, "screening_part_eV": 1.17, "counted_from": "the valence band's top", "reference_counted_from": "the Fermi level"}, "ground_state": {"method": "r²SCAN+rVV10", "program": "our DFT code", "energy_above_hull_meV_per_atom": 0, "magnetic_order": "none"}, "run_times": {"this_property": ["Our DFT code, r²SCAN DFPT permittivity and Born charges with their ground state (4 atoms, 245 k-points, 245-point k-mesh for the density and further k-points of its own for the field's response): 30 s on 4 vCPUs (AMD EPYC).", "pydefect, image-charge correction: 1 s on 4 vCPUs (AMD EPYC).", "Its runs, timed or not, include those on its reference."]}}